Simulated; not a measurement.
{"formula": "BaMnGe", "space_group": "P4/nmm", "property": "magnetic ground state among collinear orders", "method": {"name": "r²SCAN", "program": "dft", "known_error": "On metals of V to Ni other than oxides and halides in our tests, it told rightly whether a magnet has a net moment or is an antiferromagnet in 82 of 96, made strong magnets' net moments 14% too large on average, and gave moments to 13 of 22 that have no magnetic order. Its competing phases and elements may have used one too. Put on one zero, their energies agreed within 0.13 meV per atom in nine of ten, but about one magnetic run in fifty ended in another state."}, "notes": ["The moments are spins alone, and a site's is that within a sphere whose radius is about 0.4 of its atom's shortest bond.", "r²SCAN can give a metal moments that are too large, or that the real one lacks, and can choose the wrong order.", "r²SCAN's large moments on Mn made several metals' volumes over 5% too large in our tests."], "caution": "Some of these results are doubtful; see the notes after them.", "values": {"magnetic_order": "antiferromagnetic", "kind_of_order_is_decided_in_this_method": true, "net_moment_μB_per_formula_unit": 0.0, "site_moments_μB": {"Mn": [4.08, -4.08]}, "list_of_orders": [{"order": "the ground state's order (spins opposed in all of the Mn–Mn pairs at 3.18 Å and all at 7.99 Å)", "energy_meV_per_magnetic_atom": -229}, {"order": "spins opposed in all of the Mn–Mn pairs at 3.18 Å and half at 7.99 Å", "energy_meV_per_magnetic_atom": -227}, {"order": "spins opposed in all of the Mn–Mn pairs at 3.18 Å and none at 7.99 Å", "energy_meV_per_magnetic_atom": -224}, {"order": "spins opposed in half of the Mn–Mn pairs at 3.18 Å and all at 7.99 Å", "energy_meV_per_magnetic_atom": -131}, {"order": "parallel spins", "energy_meV_per_magnetic_atom": 0}]}, "structure": {"origin_choice": 2, "cell": {"a": 4.498, "c": 7.985}, "sites": [["Ba", "2c", 0.25, 0.25, 0.3258], ["Mn", "2a", 0.75, 0.25, 0], ["Ge", "2c", 0.25, 0.25, 0.817]], "relaxed_in": "r²SCAN", "starting_structure": "a measured one from the Crystallography Open Database"}, "measured": ["The measured ordered moment of its Mn atoms is 3.7 μB, by neutron diffraction (quoted by Klosek et al., arXiv:cond-mat/0411436, 2004). The order that was measured isn't listed here, so this moment says nothing for or against the calculated order.", "An ordered moment that is measured by neutrons includes the orbital part, and in an antiferromagnet is lowered by zero-point fluctuations of the spins, while a calculated one is the spin within a sphere."], "ground_state": {"method": "r²SCAN", "program": "dft", "energy_above_hull_meV_per_atom": 0}, "notes_on_the_results": {"notes": ["By their coarse meshes of k-points, the list's energies can be several meV off.", "Spins are opposed in all of the Mn–Mn pairs at 3.18 Å and in none at 4.50 Å.", "This is the lowest state found from 16 collinear starts. The list's distances and energies, per Mn, are from rougher runs with fewer k-points, on one structure close to the final one. With the two compared states relaxed and with the full k-points, this state lies 233 meV per Mn below parallel spins. The list leaves out further states, from −124 up."]}}